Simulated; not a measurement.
{"formula": "CaAu2AlSi", "space_group": "I-4m2", "property": "relaxed structure and formation energy", "method": {"name": "r²SCAN", "program": "our DFT code", "known_error": "On alloys and other crystals with few anions or none in our tests, it missed measured formation enthalpies by 0.05 eV per atom and volumes by 1.5% on average. Its competing phases and elements may have used any of our builds. Put on one zero, their energies agreed within 0.13 meV per atom in nine of ten, but about one magnetic run in fifty ended in another state."}, "notes": ["A learned potential took the relaxation's first steps, and DFT finished it. No distortion of lower symmetry was looked for, except any that an order of spins or orbitals brings, so the crystal may be unstable against one.", "The values with spin–orbit coupling rest on a further run, with no atom moved. All the others leave it out. In our tests on six compounds, our DFT code and VASP differed by 0.01 eV per atom on average in the coupling's effect on the formation energy.", "The hull is built from a list of measured and predicted phases of these elements, in the same method. Most of those were relaxed by a learned potential and then loosely by DFT, which in a few left the potential's cell as it was.", "In our tests the cohesive energies of 22 transition metals missed by 0.4 eV per atom on average, and a compound carries its elements' errors in proportion.", "The states at the Fermi level are averaged over about 0.1 eV.", "The formation energy is relative to fcc Ca, fcc Au, fcc Al and diamond Si.", "Our list of phases has no other structure of this formula, so none was compared."], "values": {"formation_energy_eV_per_atom": -0.558, "energy_above_hull_meV_per_atom": 69, "cohesive_energy_eV_per_atom": 4.0, "band_gap_eV": 0.0, "states_at_fermi_level_per_eV_per_atom": 0.36, "unenhanced_sommerfeld_coefficient_mJ_per_K2_per_mol_of_atoms": 0.85, "density_g_per_cm3": 8.26, "volume_Å3_per_atom": 19.66, "magnetic_order": "none", "formation_energy_with_spin_orbit_eV_per_atom": -0.593, "band_gap_with_spin_orbit_eV": 0.0, "states_at_fermi_level_with_spin_orbit_per_eV_per_atom": 0.36, "dimensions_of_bonding": 3, "is_polar": false, "nearest_neighbours_Å": {"Au–Al": 2.53, "Au–Si": 2.53, "Ca–Au": 3.26}, "neighbours": {"Ca": "8 Au at 3.26 Å, 4 Al at 3.51 Å and 4 Si at 3.51 Å", "Au": "2 Al at 2.53 Å, 2 Si at 2.53 Å, 1 Au at 2.77 Å and 4 Ca at 3.26 Å", "Al": "4 Au at 2.53 Å, 4 Si at 2.95 Å and 4 Ca at 3.51 Å [distorted cuboctahedron]", "Si": "4 Au at 2.53 Å, 4 Al at 2.95 Å and 4 Ca at 3.51 Å [distorted cuboctahedron]"}, "lowest_mixture_of_other_formulas": [{"formula": "Ca2Au6Al3", "space_group": "R-3c", "share_of_atoms": 0.629, "formation_energy_eV_per_atom": -0.683, "structure_is_from": "OQMD"}, {"formula": "Ca2AuSi3", "space_group": "Fmmm", "share_of_atoms": 0.257, "formation_energy_eV_per_atom": -0.688, "structure_is_by_analogy": true}, {"formula": "Si", "share_of_atoms": 0.071}, {"formula": "AuAl2", "space_group": "Fm-3m", "share_of_atoms": 0.043, "formation_energy_eV_per_atom": -0.483, "structure_is_from": "the Materials Project"}], "energy_above_that_mixture_meV_per_atom": 69}, "structure": {"cell": {"a": 4.175, "c": 11.274}, "sites": [["Ca", "2a", 0, 0, 0], ["Au", "4e", 0, 0, 0.377], ["Al", "2c", 0, 0.5, 0.25], ["Si", "2d", 0, 0.5, 0.75]], "relaxed_in": "r²SCAN", "before_relaxation": {"source": "a calculated one from the Open Quantum Materials Database", "space_group": "I-4m2", "cell": {"a": 4.145, "c": 11.67}, "sites": [["Ca", "2a", 0, 0, 0], ["Au", "4e", 0, 0, 0.3803], ["Al", "2c", 0, 0.5, 0.25], ["Si", "2d", 0, 0.5, 0.75]]}}, "notes_on_the_results": {"notes": ["No lower state came from starting with parallel spins."]}, "run_times": {"relaxation_and_ground_state": ["The learned potential PET-MAD, first guess at the structure, which DFT may not use (5 atoms): 12 s on 4 vCPUs (Intel Xeon).", "Our DFT code, r²SCAN single point, 5 runs (5 atoms): from 7 s (400 k-points, light settings) to 13 s (400 k-points, spin-polarised, light settings) on 4 vCPUs (Intel Xeon), summing to 52 s.", "Our DFT code, r²SCAN relaxation, 2 runs (5 atoms, 5 steps): 16 s (400 k-points) and 22 s (864 k-points) on 4 vCPUs (Intel Xeon).", "Our DFT code, r²SCAN single point with band energies (5 atoms, 512 k-points, bands at 187 k-points): 26 s on 4 vCPUs (Intel Xeon).", "Our DFT code, r²SCAN single point with density of states (5 atoms, 243 k-points, 1,944-point k-mesh for the density of states): 11 s on 4 vCPUs (Intel Xeon).", "Our DFT code, r²SCAN+SOC single point with density of states (5 atoms, 243 k-points, 1,944-point k-mesh for the density of states): 15 s on 16 vCPUs (AMD EPYC).", "Together these used 13 vCPU-minutes."]}}